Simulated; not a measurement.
{"formula": "Pb4GdSb3O13", "space_group": "R3m", "property": "Mössbauer parameters", "of": {"nucleus": "155Gd"}, "method": {"name": "r²SCAN", "program": "dft", "known_error": "In our tests its isomer shifts missed 17 measured ones by 0.02 mm/s on average, of a range of 0.7."}, "notes": ["The parameters are for atoms at rest. Velocities are for the γ ray of 86.5 keV. The coupling is eQVzz, for the ground level's tabulated quadrupole moment Q of +1270 mb (Stone, IAEA, INDC(NDS)-0833, 2021).", "The isomer shift is against a source in SmPd₃, from the density at the nucleus by a straight line that is fitted to the measured shifts of 17 sites. Thirteen of those sites are in closely related silicides, and none is in an oxide. In our tests on three metals, Vzz was 0.4 to 1.6 times the measured one.", "Spin–orbit coupling is left out, which can move the gradients at and beside Pb, Gd and Sb. In our tests it moved some heavy elements' by next to nothing, and Bi's in Bi₂Se₃ by over half.", "The gradients are those of the magnetic state, whose order, uneven filling of the orbitals or slight distortion can give a site a gradient or an asymmetry that the structure's symmetry forbids.", "The remaining notes are on the crystal's structure and ground state.", "The gap in r²SCAN is typically 20 to 30% too narrow, by our tests.", "With spin–orbit coupling a gap in r²SCAN is usually too narrow, so it needn't be nearer the real one than the gap without.", "r²SCAN can choose the wrong magnetic order, or give one to a crystal that really has none."], "caution": "The crystal's structure or ground state is in some doubt; see the notes after the results.", "structure": {"cell": {"a": 7.573, "c": 18.729}, "sites": [["Pb", "3a", 0, 0, 0], ["Pb", "9b", 0.1648, 0.8352, 0.83], ["Gd", "3a", 0, 0, 0.4983], ["Sb", "9b", 0.1672, 0.8328, 0.3317], ["O", "3a", 0, 0, 0.8781], ["O", "9b", 0.1309, 0.8691, 0.6789], ["O", "9b", 0.1512, 0.8488, 0.436], ["O", "9b", 0.1869, 0.8131, 0.2289], ["O", "9b", 0.2023, 0.7977, 0.9856]], "relaxed_in": "r²SCAN", "starting_structure": "a guess, made by putting other elements into another crystal's structure, and relaxing or resizing it with learned potentials"}, "values": {"sites": {"Gd": {"isomer_shift_mm_per_s": 0.44, "quadrupole_coupling_mm_per_s": 5.31, "Vzz_1e21_V_per_m2": 12.1, "asymmetry": 0, "Vzz_axis": "along c"}}}, "ground_state": {"method": "r²SCAN", "program": "dft", "energy_above_hull_meV_per_atom": 0, "magnetic_order": "ferromagnetic", "kind_of_order_is_decided_in_this_method": false}, "notes_on_the_results": {"notes": ["No hyperfine field is given, since in our tests at Eu and Gd its contact part was 3 to 8 times the whole measured field.", "The remaining notes are on the crystal's structure and ground state.", "The magnetic order is undecided, since the lowest states are too close to rank with confidence. The spins lie 7.6 Å or more apart and hardly couple, so they would be paramagnetic at all but the lowest temperatures."]}, "run_times": {"this_property": ["r²SCAN single point with electric field gradients (21 atoms, 128 k-points, spin-polarised): 50 s on 16 vCPUs (Intel Xeon)."]}}